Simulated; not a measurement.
{"formula": "MgCd4S5", "space_group": "R3m", "property": "point defect", "of": {"defect": "Cd on S's site", "site": ["S", "3a", 0, 0, 0.1497]}, "method": {"name": "DD-RSH-CAM supercell at one k-point, with the atoms held where r²SCAN+rVV10 left them after a search in PBEsol, and corrected for its size", "program": "VASP 6.6.1, with our DFT code for the band gap and the permittivities, and pydefect 0.10.1 for the correction", "known_error": "This sort of defect wasn't checked systematically, but donors' levels deeper than 0.1 eV were 0.4 eV from measured ones on average, and anion vacancies' 0.2 eV."}, "notes": ["VASP then ran DD-RSH-CAM on four of the defect's structures and on the perfect cell, with the atoms held. Those are the states that were stable in r²SCAN or might become so, and the hybrid hasn't tested any other charge. The valence-band top is the perfect cell's highest level, moved by r²SCAN's step from its k-point to the true top, and the gap of 3.1 eV is DD-RSH-CAM's by our DFT code. DD-RSH-CAM's share of exact exchange falls from 100% at short range to 20% at long range, which is the inverse of the crystal's electronic permittivity, and is half way between at 0.4 Å.", "Only the nearest neighbours are listed, so longer bonds may be left out.", "The remaining notes are on the crystal's structure and ground state.", "The gap in r²SCAN+rVV10 is typically 20 to 30% too narrow, by our tests."], "caution": "Some of these results are doubtful; see the notes after them.", "values": {"host_band_gap_eV": 3.05, "stable_charges": null, "transition_levels": [{"charges": "+2/0", "above_valence_band_eV": null, "below_conduction_band_eV": null}]}, "structure": {"cell": {"a": 4.108, "c": 50.325}, "sites": [["Mg", "3a", 0, 0, 0], ["Cd", "3a", 0, 0, 0.2], ["Cd", "3a", 0, 0, 0.398], ["Cd", "3a", 0, 0, 0.6008], ["Cd", "3a", 0, 0, 0.7991], ["S", "3a", 0, 0, 0.1497], ["S", "3a", 0, 0, 0.3476], ["S", "3a", 0, 0, 0.5506], ["S", "3a", 0, 0, 0.7488], ["S", "3a", 0, 0, 0.9515]], "relaxed_in": "r²SCAN+rVV10", "starting_structure": "a calculated one from the Alexandria database"}, "ground_state": {"method": "r²SCAN+rVV10", "program": "our DFT code", "energy_above_hull_meV_per_atom": 16, "magnetic_order": "none"}, "notes_on_the_results": {"notes": ["Charges from +2 to −4 were calculated, in a supercell of 70 atoms whose images lie 10.9 Å apart. There, at one mean-value k-point, away from Γ, VASP relaxed 21 defect structures with PBEsol, and then, with r²SCAN+rVV10, the best at each charge that the defect held. A relaxation stops, often at its first step in the second functional, once it is predicted to gain under 4 meV more in the first or 8 meV in the second, and that gain is counted. One that runs out of steps may have up to 50 meV left. The size correction (after Kumagai and Oba) uses a static permittivity of 8.2 to 8.3 by axis. Of three sites it is on the one that is lowest at a charge of −4, by 0.07 and 1.07 eV in PBEsol. Its other charges were started only there, and on another site its levels may differ. Of the five sites that S has, only three were calculated.", "As the Fermi level rises through the gap, the defect's charge seems to go from +2 to 0. (+2/0) isn't settled: at a charge of +1, the search for a trapped electron found only one that has at most a quarter of its orbital on any one atom, and whose depth this method can't give. Such a carrier can still be a small polaron that one atom shares with its neighbours. By r²SCAN or r²SCAN+rVV10, with the self-interaction taken out, most that we examined had over two thirds of their orbital on seven atoms. Whatever that state's energy, the charges +2 and 0 cross 2.33 eV above the valence-band top and 0.73 eV below the conduction-band bottom. The charge of 0 may not be stable at all, since the state at a charge of +1 may lie lower. No negative state was found to be stable in the gap (though the crossing (0/−1) lies only 0.16 eV inside the conduction band).", "Counting from the valence-band top, the study from r²SCAN+rVV10's energies, in HSE06's gap of 2.4 eV, has (+2/0) unsettled at 1.61 eV. Not all of that study's levels are settled.", "At a charge of 0, it has 4 Cd at 2.75 to 2.82 Å, where S had 4 Cd at 2.53 Å, and lies 0.5 Å off the site, and 4 Cd atoms have moved 0.6 to 0.7 Å off their sites. At a charge of +2, it has 4 Cd at 3.00 to 3.07 Å, where S had 4 Cd at 2.53 Å."]}, "run_times": {"this_property": ["Our DFT code, r²SCAN DFPT permittivity and Born charges with their ground state (10 atoms, 100 k-points, further k-points of its own for the field's response): 23 s on 16 vCPUs (AMD EPYC).", "Our DFT code, RPA@r²SCAN dielectric matrix at one q-point with its ground state (10 atoms, 4 k-points, 1,023 empty bands, 150 eV screening cutoff): 18 s on 16 vCPUs (AMD EPYC).", "Our DFT code, DD-RSH-CAM single point (10 atoms, 49 k-points): 42 s on 16 vCPUs (AMD EPYC).", "Our DFT code, r²SCAN single point, 2 runs (10 atoms): 7 s (49 k-points) and 14 s (196 k-points) on 4 vCPUs (AMD EPYC).", "Our DFT code, r²SCAN single point with band energies, 3 runs (10 atoms): from 8 s (49 k-points, bands at 3 k-points) to 14 s (49 k-points, bands at 28 k-points) on 4 vCPUs (AMD EPYC), summing to 35 s.", "Our DFT code, HSE06 single point (10 atoms, 49 k-points): 30 s on 16 vCPUs (AMD EPYC).", "Our DFT code, r²SCAN DFPT Γ-point phonons, permittivity and Born charges with their ground state (10 atoms, 100 k-points, further k-points of its own for the field's response): 67 s on 16 vCPUs (AMD EPYC).", "pydefect, finite-size charge corrections, 33 runs: 2 to 8 s each on 4 vCPUs, summing to 91 s.", "Its runs, timed or not, include those on the perfect crystal, and the semilocal search for the defect's structures."]}}